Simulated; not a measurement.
{"formula": "NpOI", "space_group": "P4/nmm", "property": "effective masses", "method": {"name": "r²SCAN+rVV10 without spin–orbit coupling or phonons, as the bare bands' conductivity masses, averaged over each edge's carriers at 300 K", "program": "The DFT code and BoltzTraP2 26.3.1"}, "notes": ["A carrier's mass is the harmonic mean over directions.", "The distance to the next band is the least at one k-point, among the states within 0.1 eV of the edge.", "The masses are averaged over magnetic domains.", "The moments are held in their order, which a real crystal may have lost at 300 K. Another order, even of nearly the same energy, can halve or double a heavy mass.", "Values are capped at 50 mₑ. A heavier mass is only rough, and the interpolation's noise can make it far too light.", "In reality an actinide's 5f bands are much changed by spin–orbit coupling and by correlation, which are left out, so the figures for any edge that is made of them are only a rough guide.", "The remaining notes are on the crystal's structure and ground state.", "A partly filled 5f shell has several states in r²SCAN, and a calculation can end in one that is up to 0.1 eV per atom above the lowest, with another gap and another ranking of the magnetic orders.", "The ground state's moments on neptunium are the spins alone, without the orbital moments that spin–orbit coupling brings. The real moments on neptunium, and their order, may be quite different, or they may vanish.", "r²SCAN puts the filled 5f levels of neptunium too high and the empty ones too low, so the real gap may be much wider than r²SCAN's, as it was by 1.5 to 2 eV in our tests of three dioxides.", "With spin–orbit coupling a gap in r²SCAN+rVV10 is usually too narrow, so it needn't be nearer the real one than the gap without.", "r²SCAN+rVV10 can choose the wrong magnetic order, or give one to a crystal that really has none."], "caution": "Some of these results are doubtful; see the notes after them.", "structure": {"origin_choice": 2, "cell": {"a": 4.08, "c": 8.918}, "sites": [["Np", "2c", 0.25, 0.25, 0.127], ["O", "2a", 0.75, 0.25, 0], ["I", "2c", 0.25, 0.25, 0.6717]], "relaxed_in": "r²SCAN+rVV10", "starting_structure": "a measured one from the Crystallography Open Database"}, "values": {"electron_mass_mₑ": 9.0, "electron_masses_by_direction_mₑ": {"in the ab plane": 6.2, "along c": "over 50"}, "electron_density_of_states_mass_mₑ": 11, "effective_density_of_conduction_states_at_300_K_per_cm3": 9.3e+20, "distance_to_the_next_conduction_band_of_its_spin_eV": 0.0, "hole_mass_mₑ": 9.1, "hole_masses_by_direction_mₑ": {"in the ab plane": 6.2, "along c": "over 50"}, "hole_density_of_states_mass_mₑ": 14, "effective_density_of_valence_states_at_300_K_per_cm3": 1.3e+21, "distance_to_the_next_valence_band_of_its_spin_eV": 0.0}, "ground_state": {"method": "r²SCAN+rVV10", "program": "dft", "energy_above_hull_meV_per_atom": 0, "magnetic_order": "antiferromagnetic", "kind_of_order_is_decided_in_this_method": false}, "notes_on_the_results": {"notes": ["Electrons: 6.23 mₑ in the ab plane and 83 along c, with a harmonic mean of 9.01. Their density-of-states mass, with all bands and valleys, is 11.2 mₑ. At the edge's own wavevector, the next band of its spin lies 0.23 eV higher. Among the states within 0.1 eV of the edge, that vertical distance falls to zero.", "Holes: 6.21 mₑ in the ab plane and 110 along c, with a harmonic mean of 9.06. Their density-of-states mass, with all bands and valleys, is 13.8 mₑ. At the edge's own wavevector, the next band of its spin lies 0.20 eV lower. Among the states within 0.1 eV of the edge, that vertical distance falls to zero.", "The gap of these bands, 1.35 eV, is well under HSE06's, 2.82, so their edges may be other states than the real ones, or have other shapes.", "The magnetic cell is twice as large as the crystal's primitive cell. That folds the bands, so the next band can be the same one, brought from another wavevector.", "The remaining notes are on the crystal's structure and ground state.", "The magnetic order is undecided, since the states that were compared may fill their orbitals differently.", "In rougher runs, whose k-points may differ, another magnetic order has nearly the lowest one's energy, and a gap in r²SCAN+rVV10 that is about 0.3 eV narrower. Relaxing the crystal in its magnetic order failed or led to another order, so its structure is not its own minimum.", "An earlier run with moments ended about 11 meV per atom below the ground state that is given, in a state of the electrons that the final runs didn't find again. So the crystal's energy is probably too high by about that, and the differences between its magnetic orders are in doubt."], "on_the_method": {"known_error": "We have no test on magnets or on bands as narrow as its electrons' and holes', whose masses depend strongly on the functional, and whose real carriers often hop as small polarons."}}, "run_times": {"this_property": ["r²SCAN+rVV10 single point with band energies, 6 runs (12 atoms, 126 k-points, spin-polarised): from 43 s (bands at 2 k-points) to 2.5 min (bands at 320 k-points) on 16 vCPUs (AMD EPYC), summing to 9.1 min.", "BoltzTraP2, band interpolation and Boltzmann transport (12 atoms, 24 bands, 544 irreducible k-points): 13 s on 4 vCPUs (AMD EPYC).", "Together these used 2.4 vCPU-hours."]}}